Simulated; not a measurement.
{"formula": "Zr3O3N2", "space_group": "Cmcm", "property": "point defect", "of": {"defect": "O vacancy", "site": ["O", "8f", 0, 0.0436, 0.1156]}, "method": {"name": "r²SCAN supercell at one k-point, searched from several starting structures in PBEsol, relaxed in VASP, given its energies by single points in our DFT code, corrected for its size, and set against HSE06's band edges", "program": "VASP 6.6.1 for the supercells' structures, with our DFT code for their energies, our DFT code for the band edges and the permittivity, and pydefect 0.10.1 for the correction", "known_error": "Seven anion vacancies' levels were 0.6 eV from measured ones on average; formation energies were 0.5 eV off for Schottky and Frenkel pairs, nearly all in halides, and a like calculation of neutral oxygen vacancies was 0.8 eV off. All those tests but the oxygen vacancies' had VASP's energies for the supercells, and not our DFT code's. The cells weren't relaxed again in our DFT code, which would usually change the energies only slightly. A capture's relaxation and emission peak are more sensitive to that."}, "notes": ["The remaining notes are on the crystal's structure and ground state.", "The gap in r²SCAN is typically 20 to 30% too narrow, by our tests."], "caution": "Some of these results are doubtful; see the notes after them.", "values": {"host_band_gap_eV": 4.08, "stable_charges": [2, 1, 0], "further_charges_may_be_stable": true, "transition_levels": [{"charges": "+2/+1", "above_valence_band_eV": 2.27, "below_conduction_band_eV": 1.81}, {"charges": "+1/0", "above_valence_band_eV": 2.91, "below_conduction_band_eV": 1.16}], "formation_energy_with_fermi_level_at_valence_band_top_eV": {"+2": -2.76, "+1": -0.49, "0": 2.43}, "formation_energy_with_fermi_level_in_mid_gap_eV": 1.32, "growth_for_these_energies": {"favours_the_defect": "most", "chemical_potentials_from_elements_at_0_K_eV": {"O": -4.21}, "in_equilibrium_with": ["the phases into which the crystal would decompose, in its place", "solid Zr₂ON₂ from the Materials Project", "solid ZrN from our own calculations"]}, "opposite_growth": {"chemical_potentials_from_elements_at_0_K_eV": {"O": -4.16}, "in_equilibrium_with": ["the phases into which the crystal would decompose, in its place", "N₂ gas at 1000 K and 1 bar", "solid ZrO₂ from the Materials Project", "solid Zr₂ON₂ from the Materials Project"], "adds_to_formation_energy_eV": 0.05}, "unpaired_electrons": {"+2": 0, "+1": 1, "0": 0}, "capture_of_a_carrier": {"charge_before": 1, "captures": "hole", "zero_phonon_line_eV": 2.27, "relaxation_energy_eV": null, "mean_phonon_energy_meV": null, "huang_rhys_factor": null, "classical_barrier_to_nonradiative_capture_eV": null, "emission_peak_if_radiative_eV": null, "emission_width_at_300_K_eV": null}}, "structure": {"cell": {"a": 4.048, "b": 10.643, "c": 10.646}, "sites": [["Zr", "4c", 0, 0.1909, 0.25], ["Zr", "8f", 0, 0.1434, 0.5577], ["O", "4c", 0, 0.753, 0.25], ["O", "8f", 0, 0.0436, 0.1156], ["N", "8f", 0, 0.2987, 0.0789]], "relaxed_in": "r²SCAN", "starting_structure": "a calculated one from the Materials Project"}, "ground_state": {"method": "r²SCAN", "program": "our DFT code", "energy_above_hull_meV_per_atom": 7, "magnetic_order": "none"}, "notes_on_the_results": {"notes": ["Charges from +2 to 0 were calculated, in a supercell of 80 atoms whose images lie 10.6 Å apart. There, at one mean-value k-point, away from Γ, VASP relaxed seven defect structures with PBEsol, and then, with r²SCAN, the best at each charge that the defect held. A relaxation stops, often at its first step in the second functional, once it is predicted to gain under 4 meV more in the first or 8 meV in the second, and that gain is counted. One that runs out of steps may have up to 50 meV left. The size correction (after Kumagai and Oba) uses a static permittivity of 13 to 25 by axis. Of two sites it is on the one that is lowest at a charge of +2, by 0.57 eV in PBEsol. Its other charges were started only there, and on another site its levels may differ.", "Aligned by the mean electrostatic potential, HSE06's valence-band top lies 0.53 eV below r²SCAN's, and its conduction-band bottom 0.30 eV above r²SCAN's, whose gap is 3.25 eV with the supercell's settings. Unless it is said below, a deep level stays put while those edges move, so its depth changes by that edge's shift.", "The formation energies and levels are from single points in our DFT code with r²SCAN, at the same k-point, on the structures that VASP relaxed: the perfect cell's and the defect's at charges of +2, +1 and 0. The elements' energies are our DFT code's too, as the chemical potentials are. The structures, the spins, the orbitals that decide which states count and the relaxation that follows a capture are VASP's. So are r²SCAN's own gap and band edges above.", "At a charge of +2, its 3 nearest Zr (at first 2.08 to 2.13 Å away) move about 0.25 Å outwards. At a charge of +1, with one unpaired electron and 68% of the atoms' spin on three Zr, its 3 nearest Zr (at first 2.08 to 2.13 Å away) move about 0.1 Å outwards. At a charge of 0, its 3 nearest Zr (at first 2.08 to 2.13 Å away) move by under 0.05 Å on average.", "These energies put the crystal 7 meV per atom above its competing phases of other formulas, which is within the functional's error, so it is taken as level with them, which narrows the chemical potentials' range or fixes them.", "At a charge of +1 the defect can capture a hole from the valence-band top, which frees 2.27 eV. The energy that the atoms then give to phonons is too sensitive to the small forces that were left on the initial structure, so it isn't given, and nor is what follows from it. Any error in HSE06's gap passes into these energies.", "No run was made at a negative charge, since the search stops where PBEsol shows no level of the defect's own for more electrons, so such a state isn't ruled out.", "N₂ and O₂ are taken as no richer than at 1000 K and 1 bar, and all else is at 0 K. With the Fermi level less than 1.38 eV above the valence-band top its energy is below zero, so it would form until it had pushed the Fermi level back.", "HSE06 often makes so wide a gap too narrow, by a few tenths of an eV or, in the widest, by over 2 eV, so levels may lie further from one edge or both than is given, and one just inside the true gap may be missed. The edges' error also passes into the formation energies of charged states, and of those with a shallow or localised carrier.", "Another form of this crystal is 4 meV per atom lower, so this one may be unstable to a distortion that this supercell can't hold."]}, "run_times": {"this_property": ["Our DFT code, r²SCAN single point, 5 runs: from 5 s (16 atoms, 48 k-points) to 44 s (79 atoms, 1 k-point, spin-polarised, charged cell) on 4 vCPUs, summing to 2.1 min.", "Our DFT code, HSE06 single point with band energies (16 atoms, 24 k-points, bands at 2 k-points): 43 s on 16 vCPUs (Intel Xeon).", "Our DFT code, r²SCAN single point with band energies (16 atoms, 96 k-points, bands at 4 k-points): 10 s on 4 vCPUs (AMD EPYC 9R45).", "Our DFT code, r²SCAN DFPT Γ-point phonons, permittivity and Born charges with their ground state (16 atoms, 48 k-points, further k-points of its own for the field's response): 45 s on 16 vCPUs (AMD EPYC).", "pydefect, finite-size charge corrections, 9 runs: 2 to 4 s each on 4 vCPUs (Intel Xeon), summing to 25 s.", "Its runs, timed or not, include those on the perfect crystal, and any on an element, but not those behind its hull of competing phases."]}}